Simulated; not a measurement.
{"formula": "Ge4Sb2Te7", "space_group": "R-3m", "property": "Seebeck coefficient against doping and temperature", "of": {"carriers": "electrons"}, "method": {"name": "Boltzmann equation at a constant relaxation time, on r²SCAN's bands with spin–orbit coupling and without rVV10", "program": "The DFT code and BoltzTraP2 26.3.1", "known_error": "In our tests on six undoped semimetals at 300 K, it had the wrong sign in four, and missed the measured coefficients by 9 to 177 μV/K. In later tests with the DFT code on ScAs and WSi₂, whose bands overlap by over 1 eV, it had the right signs, and missed their small coefficients by up to 7 μV/K. In our tests on 18 doped crystals with gaps under 1 eV in r²SCAN, it missed 76 measured coefficients by 24 μV/K in the median, and nine in ten by under 100."}, "notes": ["BoltzTraP2 interpolated the bands from 106 k-points that symmetry leaves distinct, and misses further points near the edges by about 15 meV.", "The undoped values hang on the gap, and the coefficient above all on the assumption that electrons and holes have the same relaxation time.", "Each mass is that of one parabolic band with as many electrons and the same conductivity or Seebeck coefficient. Those are of the electrons alone, and count the undoped crystal's own among them.", "The values without an axis are for grains of all orientations side by side.", "While one sign of carrier conducts, the coefficient depends on how the relaxation time changes with energy, and not on its length. The second set of values has scattering in proportion to the density of states, which in doped crystals missed measurements by more, nearly always falling short, and sometimes had the wrong sign.", "Doping only moves the Fermi level in the static crystal's bands, which is crude at 10²¹ per cm³. Phonon drag and polarons are left out, and whether the crystal can be so doped or so heated isn't calculated.", "The remaining notes are on the crystal's structure and ground state.", "The ground state's two gaps alone don't show whether spin–orbit coupling has inverted the bands.", "Without spin–orbit coupling, a narrow gap in r²SCAN+rVV10 of a compound of Sb, Te, Hg or Tl can be too wide as well as too narrow.", "With spin–orbit coupling a gap in r²SCAN+rVV10 is usually too narrow, unless the bands are inverted, so it needn't be nearer the real one than the gap without."], "caution": "Some of these results are doubtful; see the notes after them.", "structure": {"cell": {"a": 4.23, "c": 72.338}, "sites": [["Ge", "6c", 0, 0, 0.0708], ["Ge", "6c", 0, 0, 0.3098], ["Sb", "6c", 0, 0, 0.4553], ["Te", "3a", 0, 0, 0], ["Te", "6c", 0, 0, 0.1456], ["Te", "6c", 0, 0, 0.2394], ["Te", "6c", 0, 0, 0.3804]], "relaxed_in": "r²SCAN+rVV10", "starting_structure": "a calculated one, made by putting other elements into a structure from the Materials Project or the Crystallography Open Database and relaxing it with the learned potential PET-OMat"}, "values": {"seebeck_coefficient_microvolt_per_K": null}, "ground_state": {"method": "r²SCAN+rVV10", "program": "dft", "energy_above_hull_meV_per_atom": 27, "magnetic_order": "none"}, "notes_on_the_results": {"notes": ["The interpolation misses further points near the edges by about 15 meV, which is more than our check allows. So the figures are only a guide, and aren't counted as this crystal's values.", "The undoped crystal's own electrons and holes change the coefficient by 10 μV/K or more up to 10¹⁸ per cm³ at 300 K, up to 10¹⁹ at 600 K and up to 10²⁰ at 900 K, and the second set's often at heavier doping and lower temperature too. Those values, of which some even have their sign reversed, hang on the gap, and on giving electrons and holes the same relaxation time. r²SCAN usually makes a gap too narrow.", "The bands have a gap of 0.07 eV, against a gap of 0.27 eV without spin–orbit coupling. A narrow gap or an overlap can change much with the method, and these results with it.", "Within 0.3 eV of their bottom, the conduction bands have minima at Γ (one valley) and at the zone-boundary point k = (0, 0.5, 1) (3 valleys, 0.25 eV higher). Here k is in the reciprocal axes of the conventional cell. Valleys with a barrier of under 15 meV between them count as one.", "The highest power factor is sought among the dopings of 10¹⁷ to 10²¹ per cm³ that give the coefficient the carriers' own sign, and leave the Fermi level within 0.5 eV of the gap. At 300 and 600 K its coefficient is under 100 μV/K in size, so the carriers' own conduction of heat would leave a poor thermoelectric."]}, "run_times": {"this_property": ["r²SCAN single point, 2 runs (13 atoms): 7 s (49 k-points) and 11 s (121 k-points) on 4 vCPUs (AMD EPYC).", "r²SCAN single point with band energies (13 atoms, 64 k-points, bands at 58 k-points): 9 s on 16 vCPUs (AMD EPYC).", "r²SCAN single point with band energies, 2 runs (13 atoms, 64 k-points): 22 s (bands at 3 k-points) and 49 s (bands at 37 k-points) on 4 vCPUs (Intel Xeon).", "r²SCAN+SOC single point with band energies, 4 runs (13 atoms, 49 k-points): from 20 s (bands at 16 k-points) to 45 s (bands at 58 k-points) on 16 vCPUs (AMD EPYC), summing to 2.0 min.", "BoltzTraP2, band interpolation and Boltzmann transport (13 atoms, 14 bands, 106 irreducible k-points): 10 s on 4 vCPUs (AMD EPYC).", "BoltzTraP2, band interpolation and search for valleys (13 atoms, 14 bands, 106 irreducible k-points): 9 s on 4 vCPUs (AMD EPYC).", "Together these used 42 vCPU-minutes."]}}